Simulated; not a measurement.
{"formula": "Mg3RuRh2Ga3", "space_group": "P-62m", "property": "plasma frequency and Fermi velocity", "method": {"name": "r²SCAN", "program": "The DFT code and BoltzTraP2 26.3.1", "known_error": "In our tests on 28 metals, its plasma frequencies missed the measured ones by 13% in the median and were mostly too high, most of all in the magnets Fe and FeSn, at 1.7 and 2.6 times the measured."}, "notes": ["BoltzTraP2 interpolated the bands from 336 irreducible k-points. The sums over the Fermi surface are at 300 K, without spin–orbit coupling. The plasma frequency is Drude's, unscreened. All electrons are taken to have one mean free path λ, which isn't calculated. Correlations that make electrons heavier are left out."], "structure": {"cell": {"a": 7.224, "c": 3.084}, "sites": [["Mg", "3f", 0.3845, 0, 0], ["Ru", "1a", 0, 0, 0], ["Rh", "2d", "1/3", "2/3", 0.5], ["Ga", "3g", 0.7164, 0, 0.5]], "relaxed_in": "r²SCAN", "starting_structure": "a calculated one from the Alexandria database"}, "values": {"plasma_frequency_eV": 4.53, "rms_fermi_velocity_1e5_m_per_s": 5.74, "resistivity_times_mean_free_path_1e-16_ohm_m2": 14.1, "lowest_plasma_frequency_eV": 3.83, "highest_plasma_frequency_eV": 4.84, "resistivity_times_mean_free_path_along_best_axis_1e-16_ohm_m2": 12.5, "resistivity_times_mean_free_path_along_worst_axis_1e-16_ohm_m2": 18.9}, "ground_state": {"method": "r²SCAN", "program": "dft", "energy_above_hull_meV_per_atom": 72, "magnetic_order": "none"}, "notes_on_the_results": {"notes": ["The plasma frequency is 4.84 eV in the ab plane and 3.83 along c, with a root mean square of 4.53. On their own k-mesh, these sums have 0.37 states per eV and atom at the Fermi level.", "The resistivity times λ is 12.5 × 10⁻¹⁶ Ω m² in the ab plane and 18.9 along c, with a harmonic mean of 14.1."]}, "run_times": {"this_property": ["r²SCAN single point with band energies, 2 runs (9 atoms, 468 k-points): 21 s (bands at 64 k-points) and 30 s (bands at 132 k-points) on 4 vCPUs (AMD EPYC).", "r²SCAN single point with band energies, 3 runs (9 atoms, 468 k-points): from 16 s (bands at 336 k-points) to 21 s (bands at 320 k-points) on 16 vCPUs (AMD EPYC), summing to 57 s.", "BoltzTraP2, band interpolation and Boltzmann transport, 3 runs (9 atoms): from 6 s (5 bands, 64 irreducible k-points) to 7 s (5 bands, 336 irreducible k-points) on 4 vCPUs (AMD EPYC), summing to 19 s.", "Together these used 20 vCPU-minutes."]}}